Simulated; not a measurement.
{"formula": "K3PbIn3Br8", "space_group": "R-3m", "property": "electric field gradients and quadrupole couplings", "method": {"name": "r²SCAN+rVV10", "program": "dft", "known_error": "In our tests on 74 crystals, 83 quadrupole couplings of various elements lay typically 10% from the measured ones, and within 25% four times in five, though small ones can be far off."}, "notes": ["The gradients are for atoms at rest. Vzz is the tensor's principal value of largest size. A coupling is the size of eQVzz/h, for the isotope's tabulated quadrupole moment Q (Stone, IAEA, INDC(NDS)-0833, 2021). A site's number counts its element's sites in the structure's order.", "Spin–orbit coupling is left out, which can move the gradients at and beside Pb and In. In our tests it moved some heavy elements' by next to nothing, and Bi's in Bi₂Se₃ by over half.", "We haven't compared a gradient at Pb with measurement, so the known error doesn't cover it.", "The remaining notes are on the crystal's structure and ground state.", "Without spin–orbit coupling, the gap in r²SCAN+rVV10 of a halide of Tl or Pb is typically about 10% too narrow.", "With spin–orbit coupling a gap in r²SCAN+rVV10 is usually too narrow, so it needn't be nearer the real one than the gap without."], "values": {"sites": {"K": {"Vzz_1e21_V_per_m2": 0.56, "asymmetry": 0.55, "isotope": "39K", "quadrupole_coupling_size_MHz": 0.813, "highest_NQR_line_MHz": 0.426}, "Pb": {"Vzz_1e21_V_per_m2": -1.2, "asymmetry": 0.0}, "In": {"Vzz_1e21_V_per_m2": 1.18, "asymmetry": 0.56, "isotope": "115In", "quadrupole_coupling_size_MHz": 22.1, "highest_NQR_line_MHz": 3.59}, "Br1": {"Vzz_1e21_V_per_m2": 0.93, "asymmetry": 0.0, "Vzz_axis": "along c", "isotope": "79Br", "quadrupole_coupling_size_MHz": 6.96, "highest_NQR_line_MHz": 3.48}, "Br2": {"Vzz_1e21_V_per_m2": 5.57, "asymmetry": 0.13, "Vzz_axis": "towards a neighbouring Pb", "isotope": "79Br", "quadrupole_coupling_size_MHz": 41.6, "highest_NQR_line_MHz": 20.9}}}, "structure": {"cell": {"a": 9.205, "c": 22.956}, "sites": [["K", "9d", 0.5, 0, 0.5], ["Pb", "3a", 0, 0, 0], ["In", "9e", 0.5, 0, 0], ["Br", "6c", 0, 0, 0.2479], ["Br", "18h", 0.1539, 0.8461, 0.0786]], "relaxed_in": "r²SCAN+rVV10", "starting_structure": "a calculated one from the Alexandria database"}, "ground_state": {"method": "r²SCAN+rVV10", "program": "dft", "energy_above_hull_meV_per_atom": 53, "magnetic_order": "none"}, "notes_on_the_results": {"notes": ["By Löwdin's projections, Br1's p orbital along the axis of Vzz holds 1.85 electrons, and the two across it 1.86 each on average; Br2's p orbital along the axis of Vzz holds 1.80 electrons, and the two across it 1.86 each on average. These counts move charge from anions to cations, so they compare only between sites with like neighbours, and to about 0.03 electron. In our tests an imbalance of under 0.2 electron followed the gradient poorly."]}, "run_times": {"this_property": ["r²SCAN+rVV10 single point with electric field gradients (15 atoms, 4×4×4 k-mesh): 14 s on 4 vCPUs (AMD EPYC).", "r²SCAN+rVV10 single point (15 atoms, 4×4×4 k-mesh): 18 s on 4 vCPUs (AMD EPYC).", "Together these used 2.1 vCPU-minutes."]}}